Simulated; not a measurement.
{"formula": "Cr3P2", "space_group": "Pnma", "property": "electric field gradients and quadrupole couplings", "method": {"name": "r²SCAN", "program": "dft", "known_error": "In our tests on 74 crystals, none a known magnet or with a U, 83 quadrupole couplings lay typically 10% from the measured ones, but small ones can be far off, and in four salts with nearly degenerate d orbitals Fe's Mössbauer splittings were mostly 1.6 to 3 times too large."}, "notes": ["The gradients are for atoms at rest. Vzz is the tensor's principal value of largest size. A coupling is the size of eQVzz/h, for the isotope's tabulated quadrupole moment Q (Stone, IAEA, INDC(NDS)-0833, 2021). A site's number counts its element's sites in the structure's order.", "The gradients are those of the magnetic state, whose order, uneven filling of the orbitals or slight distortion can give a site a gradient or an asymmetry that the structure's symmetry forbids. Where it makes a site's atoms differ, the largest is given. An NQR line leaves out the hyperfine field of that order, which would split it.", "The remaining notes are on the crystal's structure and ground state.", "r²SCAN puts the magnetic metals Cr, Fe and Co too low in energy beside many of their compounds, so one that has been made can seem unstable, most of all where that element is among its competing phases.", "r²SCAN can give a metal moments that are too large, or that the real one lacks, and can choose the wrong order.", "r²SCAN's large moments on Cr made several metals' volumes over 5% too large in our tests."], "caution": "Some of these results are doubtful; see the notes after them.", "values": {"sites": {"Cr1": {"Vzz_1e21_V_per_m2": -1.48, "asymmetry": 0.38, "Vzz_axis": "at 14° to its shortest bond (to P)", "isotope": "53Cr", "quadrupole_coupling_size_MHz": 5.35, "highest_NQR_line_MHz": 2.74}, "Cr2": {"Vzz_1e21_V_per_m2": -2.68, "asymmetry": 0.98, "isotope": "53Cr", "quadrupole_coupling_size_MHz": 9.72, "highest_NQR_line_MHz": 5.59}, "Cr3": {"Vzz_1e21_V_per_m2": 1.93, "asymmetry": 0.67, "Vzz_axis": "along a", "isotope": "53Cr", "quadrupole_coupling_size_MHz": 7.01, "highest_NQR_line_MHz": 3.76}, "P1": {"Vzz_1e21_V_per_m2": 2.37, "asymmetry": 0.42}, "P2": {"Vzz_1e21_V_per_m2": -0.41, "asymmetry": 0.33}}}, "structure": {"cell": {"a": 9.107, "b": 3.341, "c": 9.076}, "sites": [["Cr", "4c", 0.0462, 0.25, 0.1337], ["Cr", "4c", 0.2231, 0.25, 0.7819], ["Cr", "4c", 0.3661, 0.25, 0.0605], ["P", "4c", 0.3159, 0.25, 0.4917], ["P", "4c", 0.4787, 0.25, 0.8239]], "relaxed_in": "r²SCAN", "starting_structure": "a calculated one from the Alexandria database"}, "ground_state": {"method": "r²SCAN", "program": "dft", "energy_above_hull_meV_per_atom": 23, "magnetic_order": "antiferromagnetic"}, "notes_on_the_results": {"notes": ["By Löwdin's projections, Cr1's d orbitals hold 5.15 electrons, and dxy + dx²−y² − (dxz + dyz)/2 − dz² is −0.12, with z along the axis of Vzz; Cr2's d orbitals hold 5.04 electrons, and dxy + dx²−y² − (dxz + dyz)/2 − dz² is +0.01, with z along the axis of Vzz; Cr3's d orbitals hold 5.12 electrons, and dxy + dx²−y² − (dxz + dyz)/2 − dz² is +0.08, with z along the axis of Vzz. These counts move charge from anions to cations, so they compare only between sites with like neighbours, and to about 0.03 electron. A positive imbalance makes Vzz more positive, but uneven p orbitals, which aren't counted, often outweigh it.", "At P1 and P2, a coarser mesh of k-points may change the gradient by up to a quarter, or by 0.04 × 10²¹ V/m² where it is small.", "Where the asymmetry is near 1, Vzz's sign and axis say little."]}, "run_times": {"this_property": ["r²SCAN single point with electric field gradients, 2 runs (20 atoms, spin-polarised): 1.7 min (320 k-points) and 2.9 min (650 k-points) on 16 vCPUs.", "r²SCAN single point (20 atoms, 320 k-points, spin-polarised): 3.5 min on 16 vCPUs (Intel Xeon).", "Together these used 2.2 vCPU-hours."]}}